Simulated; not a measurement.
{"formula": "CoGa4Al", "space_group": "I4/mcm", "property": "optical response and colour of a metal", "method": {"name": "r²SCAN", "program": "dft", "known_error": "In our tests on 21 metals, its reflectance near 633 nm missed the measured one by 4 percentage points in the median, but by 19 to 28 in copper, TiN and AuAl₂, and in an earlier test by 38 in VN."}, "notes": ["The spectrum is that of independent particles, without local fields or spin–orbit coupling. The free electrons' damping isn't calculated, but taken as 0.1 eV. The transitions between bands are smeared by 0.1 eV, and their lifetimes, which would smooth peaks and dips, are left out.", "A reflectance is a flat surface's at normal incidence, and the colour is that of its mirror reflection in daylight. They and ε are means over polarisations. The film is free-standing and has that mean ε, and the sunlight is AM1.5G. The sphere is far smaller than the wavelength, and a value for a range is a mean over photon energy.", "The lowest plasmon is taken as the first energy at which ε₁ rises through zero with an ε₂ under 2, or under 5 if that zero is sharp. The strongest peak of energy loss can lie far higher. Over 8 eV ε₁ often grazes zero, so the plasmon can be many eV wide, and another zero could have counted. Its energy hasn't been tested against measurement.", "The remaining notes are on the crystal's structure and ground state.", "r²SCAN puts the magnetic metals Cr, Fe and Co too low in energy beside many of their compounds, so one that has been made can seem unstable, most of all where that element is among its competing phases."], "values": {"unscreened_plasma_energy_of_free_electrons_eV": 2.94, "least_unscreened_plasma_energy_over_polarisations_eV": 2.75, "polarisation_of_plasmon_and_onset": "along c", "lowest_plasmon_eV": 15.63, "interband_onset_eV": null, "reflectance_percent": {"450 nm": 60, "550 nm": 62, "633 nm": 62, "650 nm": 62}, "permittivity_at_633_nm": {"ε1": 12, "ε2": 44}, "interband_ε2": {"0.5 eV": 49, "0.75 eV": 25, "1 eV": 29, "1.25 eV": 28, "1.5 eV": 35, "2 eV": 44, "3 eV": 31, "5 eV": 8.4}, "colour_CIELAB": {"L*": 83, "a*": -1, "b*": 1, "C*": 1}, "sunlight_absorbed_by_an_opaque_piece_percent": 40, "daylight_through_a_10_nm_film_percent": 10, "width_of_hyperbolic_range_eV": 0.0, "absorption_of_a_small_sphere_in_water_um2_per_um3": {"400 to 700 nm": 7.0, "700 to 1350 nm": 2.3}, "mean_interband_ε2_from_800_to_2500_nm": 31}, "structure": {"cell": {"a": 6.283, "c": 9.33}, "sites": [["Co", "4a", 0, 0, 0.25], ["Ga", "16l", 0.1554, 0.6554, 0.1441], ["Al", "4c", 0, 0, 0]], "relaxed_in": "r²SCAN", "starting_structure": "a calculated one from the Alexandria database"}, "ground_state": {"method": "r²SCAN", "program": "dft", "energy_above_hull_meV_per_atom": 36, "magnetic_order": "none"}, "notes_on_the_results": {"notes": ["The free electrons' plasma energy is 2.94 eV (2.8 across c and 3.3 along c). The plasmon is given for light polarised along c, where the crystal conducts best. That polarisation's ε₁ first rises through zero at 0.57 eV, but with an ε₂ of 50 that is too damped to count as a plasmon. The lowest zero that is sharp, or has little loss, is the plasmon at 15.63 eV.", "Up to 8 eV, the mean ε₂ of the transitions between bands has a local peak of 44 at 1.9 eV. For light polarised along c, the ε₂ of the transitions between bands is already over 1 at 0.3 eV, the lowest energy that is looked at, so no onset is given. A clear window, in which it stays under 1 just above the plasmon, is looked for only where the plasmon lies under 5 eV.", "At 633 nm, depending on the polarisation, it reflects 61% across c and 65% along c, a contrast of 5 points by the unrounded values.", "The absorption of a small sphere of it in water has no strong, clear peak between 0.5 and 5 eV, but rises to 43 μm² per μm³ by 5 eV. The sphere's plasmon needs ε₁ near −3.5 and a small ε₂.", "From 2.11 eV to 3.22 eV, ε₁ is negative for one polarisation and positive for another, and that is the widest of several such stretches. But to count as hyperbolic it has to be larger in size than ε₂ in both, and no such range is 0.05 eV wide. Within that stretch it comes nearest at 2.37 eV, where ε is 8.1 + 35i across c and −9.8 + 41i along c."]}, "run_times": {"this_property": ["r²SCAN single point with independent-particle optics (12 atoms, 7×7×7 k-mesh, 66 empty bands): 18 min on 4 vCPUs (AMD EPYC)."]}}